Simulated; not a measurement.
{"formula": "Zr3Ru4Sn", "space_group": "R-3m", "property": "band gap", "method": {"name": "HSE06, without phonons or spin–orbit coupling, but for the values that name the coupling", "program": "dft", "known_error": "In our tests on 13 compounds of Ru, Rh or Os without moments, to which it gave under 2.3 eV, HSE06's gap was always wider than the measured one, by 0.35 eV on average."}, "notes": ["The change that spin–orbit coupling makes to the gap is from HSE06 made self-consistent with it.", "Coordinates of k are in the reciprocal axes of the conventional cell."], "structure": {"cell": {"a": 4.578, "c": 22.55}, "sites": [["Zr", "3a", 0, 0, 0], ["Zr", "6c", 0, 0, 0.247], ["Ru", "6c", 0, 0, 0.1227], ["Ru", "6c", 0, 0, 0.3736], ["Sn", "3b", 0, 0, 0.5]], "relaxed_in": "r²SCAN", "starting_structure": "a calculated one from the Alexandria database"}, "values": {"band_gap_eV": 0.49, "gap_type": "direct", "valence_top_at": "zone-boundary point k = (0, 0.5, 1)", "conduction_bottom_at": "zone-boundary point k = (0, 0.5, 1)", "least_direct_gap_eV": 0.49, "band_gap_with_spin_orbit_eV": 0.47, "least_direct_gap_with_spin_orbit_eV": 0.47}, "ground_state": {"method": "r²SCAN", "program": "dft", "energy_above_hull_meV_per_atom": 1, "band_gap_eV": 0.1, "band_gap_with_spin_orbit_eV": 0.09, "magnetic_order": "none"}, "notes_on_the_results": {"notes": ["The coupling changes the ground state's gap by at most a third, and on average narrows its direct gaps by under a third of the least one, so the bands are taken not to be inverted by it."]}, "run_times": {"this_property": ["HSE06 single point with band energies, 2 runs (8 atoms, 108 k-points): 16 s (bands at 1 k-point) and 23 s (bands at 5 k-points) on 16 vCPUs (AMD EPYC).", "HSE06+SOC single point (8 atoms, 108 k-points): 95 s on 16 vCPUs (AMD EPYC).", "HSE06+SOC single point with band energies (8 atoms, 108 k-points, bands at 5 k-points): 3.0 min on 16 vCPUs (AMD EPYC).", "Together these used 84 vCPU-minutes."]}}